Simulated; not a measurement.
{"formula": "V12NiGa3", "space_group": "Pmmm", "property": "magnetic moments under pressure", "method": {"name": "r²SCAN, from cells of slightly less and more volume with the shape and atoms relaxed, at 0 K", "program": "dft", "known_error": "In our tests of r²SCAN on three strongly magnetic metals, the net moment's fall with pressure was within 12% of the measured one in two of them, but three times too small in YFe₂, and in 29 crystals whose d ln m/d ln V was 1 or more, another meta-GGA found no magnetic order in half, and typically differed by a factor of two in the rest."}, "notes": ["The remaining notes are on the crystal's structure and ground state.", "r²SCAN can give a metal moments that are too large, or that the real one lacks, and can choose the wrong order."], "caution": "Some of these results are doubtful; see the notes after them.", "values": {"log_moment_slope_with_log_volume": 8.47, "hydrostatic_bulk_modulus_GPa": 158}, "structure": {"cell": {"a": 4.736, "b": 4.727, "c": 9.497}, "sites": [["V", "2m", 0, 0.255, 0], ["V", "2n", 0, 0.2461, 0.5], ["V", "2s", 0.5, 0, 0.1164], ["V", "2s", 0.5, 0, 0.3685], ["V", "4x", 0.2555, 0.5, 0.2461], ["Ni", "1f", 0.5, 0.5, 0], ["Ga", "1h", 0.5, 0.5, 0.5], ["Ga", "2q", 0, 0, 0.2497]], "relaxed_in": "r²SCAN", "starting_structure": "a calculated one from the Alexandria database"}, "ground_state": {"method": "r²SCAN", "program": "dft", "energy_above_hull_meV_per_atom": 34, "magnetic_order": "antiferromagnetic", "kind_of_order_is_decided_in_this_method": false}, "notes_on_the_results": {"notes": ["With 2% less and more volume (steps of 0.02 in ln V), and the shape and atoms relaxed, in the same magnetic order, the pressure changes by +3.19 and −3.11 GPa, which is a bulk modulus of 158 GPa. Each 1% of volume changes a by 0.35%, b by 0.32% and c by 0.33%.", "The integral of the spin density's size, which is 0.47 μB per atom, changes by −20.04% when squeezed and by +13.85% when stretched, so d ln m/d ln V is 8.47.", "Its elastic constants didn't settle whether the structure is mechanically stable, and these results are for it with its symmetry kept.", "The remaining notes are on the crystal's structure and ground state.", "The magnetic order is undecided, since the lowest states are too close to rank with confidence."]}, "run_times": {"this_property": ["r²SCAN relaxation in a fixed cell, 8 runs (16 atoms, 448 k-points, spin-polarised): from 4.0 min (3 steps) to 12 min (5 steps) on 16 vCPUs, summing to 54 min."]}}